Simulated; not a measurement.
{"formula": "YMnCoP2", "space_group": "I-4m2", "property": "electric field gradients and quadrupole couplings", "method": {"name": "r²SCAN", "program": "dft", "known_error": "In our tests on 74 crystals, 83 quadrupole couplings of various elements lay typically 10% from the measured ones, and within 25% four times in five, though small ones can be far off."}, "notes": ["The gradients are for atoms at rest. Vzz is the tensor's principal value of largest size. A coupling is the size of eQVzz/h, for the isotope's tabulated quadrupole moment Q (Stone, IAEA, INDC(NDS)-0833, 2021).", "The remaining notes are on the crystal's structure and ground state.", "r²SCAN puts the magnetic metals Cr, Fe and Co too low in energy beside many of their compounds, so one that has been made can seem unstable, most of all where that element is among its competing phases."], "caution": "Some of these results are doubtful; see the notes after them.", "values": {"sites": {"Y": {"Vzz_1e21_V_per_m2": -2.66, "asymmetry": 0.0}, "Mn": {"Vzz_1e21_V_per_m2": -0.73, "asymmetry": 0.0, "isotope": "55Mn", "quadrupole_coupling_size_MHz": 5.81, "highest_NQR_line_MHz": 1.74}, "Co": {"Vzz_1e21_V_per_m2": -1.26, "asymmetry": 0.0, "Vzz_axis": "along c", "isotope": "59Co", "quadrupole_coupling_size_MHz": 12.8, "highest_NQR_line_MHz": 2.75}, "P": {"Vzz_1e21_V_per_m2": 5.18, "asymmetry": 0.53}}}, "structure": {"cell": {"a": 3.807, "c": 9.597}, "sites": [["Y", "2a", 0, 0, 0], ["Mn", "2c", 0, 0.5, 0.25], ["Co", "2d", 0, 0.5, 0.75], ["P", "4e", 0, 0, 0.3657]], "relaxed_in": "r²SCAN", "starting_structure": "a calculated one from the Alexandria database"}, "ground_state": {"method": "r²SCAN", "program": "dft", "energy_above_hull_meV_per_atom": 181, "magnetic_order": "none"}, "notes_on_the_results": {"notes": ["By Löwdin's projections, Co's d orbitals hold 8.05 electrons, and dxy + dx²−y² − (dxz + dyz)/2 − dz² is −0.15, with z along the axis of Vzz. These counts move charge from anions to cations, so they compare only between sites with like neighbours, and to about 0.03 electron. A positive imbalance makes Vzz more positive, but uneven p orbitals, which aren't counted, often outweigh it.", "At Y, Mn and P, a coarser mesh of k-points may change the gradient by up to a quarter, or by 0.04 × 10²¹ V/m² where it is small."]}, "run_times": {"this_property": ["r²SCAN single point with electric field gradients, 2 runs (5 atoms): 24 s (3,087 k-points) and 38 s (5,400 k-points) on 4 vCPUs (AMD EPYC).", "r²SCAN single point (5 atoms, 1,600 k-points): 22 s on 4 vCPUs (AMD EPYC).", "Together these used 5.6 vCPU-minutes."]}}